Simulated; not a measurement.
{"material": "amorphous Al₀.₇Be₀.₃O₁.₁₆N₀.₁₃ on GaN", "family": "amorphous insulators on GaN and silicon carbide", "design": {"channel": "GaN", "host": "Al", "guest": "Be", "share": 0.3, "nitrogen": 0.1}, "what": "one cell of amorphous Al₀.₇Be₀.₃O₁.₁₆N₀.₁₃", "formula": "Al42Be18N8O69", "method": "Quenched from the melt with the learned potential PET-MAD, which also gave the vibrations, and relaxed with its cell in r²SCAN (our DFT code). The gap with vibrations is from one snapshot, so its difference from the gap at rest is noisy. A gap is at Γ. It passes over one filled level for every 20 anions, and up to as many empty ones that are spread over fewer than ten atoms. The optical permittivity is from r²SCAN in VASP.", "check_against_measurements": {"summary": "Barriers for holes were compared with 18 photoemission values from three groups, mostly of simple oxides on GaN. A change of insulator within one group's values was 0.63 eV off, against 1.03 eV for predicting no change, but among the metal oxides alone it was hardly better than predicting no change. Barriers for electrons failed the same check (1.6 eV off, no better than no change), and oxynitrides, the interface's own dipole and the other properties are unchecked.", "properties": {"barrier for holes": {"bar": "missed, with an error in a change of 0.63 eV, where 0.5 was allowed and predicting no change gives 1.03", "least_change_taken_as_resolved": "0.65 eV"}}, "failed": {"barrier for electrons": "an error in a change of 1.63 eV, against a bar of 0.50 and 1.60 for predicting no change"}}, "known_limit": "Against 12 measured cases on GaN and SiC, ten of this method's conduction edges were within about 0.8 eV, as often high as low. MgO's was about 3 eV too low, and that of an oxide of Al and Ti 1.5 eV too high. So a change in the barrier for electrons between insulators was no better than predicting none.", "caveats": ["By our own rule, a cell is partly crystallised if its cations' strongest Bragg peak is over half a perfect crystal's. Glassy ones have 0.15 to 0.4 of it, and some lie between.", "The hybrid's gaps of these glasses can miss those of real films by about 2 eV either way. Silica's is 9.9 eV against a measured 8.9 (Afanas'ev and Stesmans, 2000), and MgO's barriers on GaN are 2.3 eV for holes and 0.1 for electrons, against a measured 1.2 and 2.8 (Supardan and colleagues, 2019)."], "quench_ps": 13.8, "partly_crystallised": false, "gap_ev": {"r2scan": 4.123, "hse06": 5.177, "dielectric_dependent_pbe0": 7.048, "dielectric_dependent_pbe0_with_vibrations": 6.512}, "cations": {"Al": {"anions_around": 4.31, "median_bond_angstrom": 1.808}, "Be": {"anions_around": 3.278, "median_bond_angstrom": 1.586}}, "largest_force_left_ev_angstrom": 0.043, "structure_from_learned_potential": {"lattice_angstrom": [[11.576, 0.0, 0.0], [0.0, 11.576, 0.0], [0.0, 0.0, 11.576]], "sites_fractional": [["O", 0.5667, 0.788, 0.1556], ["Be", 0.9413, 0.6542, 0.77], ["O", 0.3321, 0.28, 0.6779], ["Al", 0.0194, 0.7072, 0.9519], ["O", 0.5486, 0.3456, 0.6278], ["O", 0.5427, 0.5678, 0.5426], ["O", 0.939, 0.1501, 0.8508], ["O", 0.9239, 0.0663, 0.097], ["O", 0.8799, 0.5476, 0.1495], ["O", 0.717, 0.4236, 0.9575], ["Be", 0.3076, 0.539, 0.7861], ["O", 0.4962, 0.1239, 0.5642], ["Be", 0.2023, 0.562, 0.32], ["Al", 0.4583, 0.3364, 0.7556], ["Al", 0.3772, 0.3509, 0.3615], ["Be", 0.5567, 0.8287, 0.7042], ["N", 0.7304, 0.189, 0.5346], ["Al", 0.3743, 0.719, 0.2707], ["N", 0.0794, 0.8587, 0.1993], ["Al", 0.9504, 0.9098, 0.4362], ["O", 0.086, 0.4561, 0.0927], ["Al", 0.765, 0.5549, 0.2486], ["Al", 0.5356, 0.5932, 0.8182], ["O", 0.5016, 0.7016, 0.3489], ["Al", 0.8149, 0.8727, 0.6947], ["Be", 0.2636, 0.2503, 0.0145], ["Al", 0.1863, 0.3713, 0.1788], ["O", 0.936, 0.5792, 0.9236], ["Al", 0.8293, 0.2441, 0.9013], ["O", 0.9286, 0.7776, 0.3602], ["Al", 0.7971, 0.2966, 0.6281], ["Al", 0.5574, 0.0191, 0.6571], ["O", 0.9022, 0.2917, 0.4048], ["O", 0.159, 0.8945, 0.6689], ["O", 0.9445, 0.2648, 0.641], ["O", 0.718, 0.96, 0.1457], ["Al", 0.0671, 0.4538, 0.6946], ["O", 0.9512, 0.9282, 0.7455], ["Be", 0.0249, 0.7445, 0.272], ["Be", 0.0164, 0.5394, 0.1712], ["O", 0.4966, 0.6075, 0.9723], ["O", 0.7665, 0.3121, 0.7788], ["Al", 0.5905, 0.4193, 0.2405], ["O", 0.337, 0.6892, 0.1224], ["O", 0.086, 0.1076, 0.7106], ["O", 0.3012, 0.632, 0.3745], ["O", 0.2912, 0.841, 0.2748], ["O", 0.6419, 0.5435, 0.1566], ["O", 0.7478, 0.9249, 0.8789], ["O", 0.491, 0.0389, 0.2131], ["Al", 0.0176, 0.1434, 0.9941], ["Al", 0.4425, 0.5755, 0.4236], ["O", 0.0809, 0.6145, 0.2636], ["O", 0.7286, 0.6714, 0.3276], ["Al", 0.8107, 0.5432, 0.0079], ["Al", 0.2363, 0.9698, 0.9338], ["Al", 0.1884, 0.1831, 0.3544], ["O", 0.2127, 0.4985, 0.7016], ["Al", 0.1321, 0.0282, 0.585], ["Al", 0.6163, 0.2983, 0.9968], ["Al", 0.0154, 0.2744, 0.5082], ["O", 0.4987, 0.2717, 0.8904], ["O", 0.8595, 0.8615, 0.5461], ["O", 0.1097, 0.3857, 0.556], ["Be", 0.0138, 0.0327, 0.8074], ["O", 0.2868, 0.617, 0.8915], ["O", 0.2836, 0.0405, 0.5927], ["O", 0.1517, 0.7455, 0.0067], ["Al", 0.5662, 0.938, 0.1217], ["Al", 0.3057, 0.9345, 0.7172], ["O", 0.3748, 0.2288, 0.2455], ["N", 0.4336, 0.4913, 0.7517], ["O", 0.0607, 0.7264, 0.8054], ["Al", 0.7947, 0.7904, 0.9176], ["Al", 0.5513, 0.1842, 0.2549], ["O", 0.9206, 0.8092, 0.0076], ["Al", 0.3425, 0.0691, 0.1718], ["Al", 0.2598, 0.3947, 0.5946], ["N", 0.7162, 0.1689, 0.9836], ["N", 0.5525, 0.3037, 0.1389], ["O", 0.535, 0.0023, 0.9875], ["O", 0.6688, 0.527, 0.7558], ["O", 0.5316, 0.2742, 0.3839], ["O", 0.3258, 0.0524, 0.8351], ["Be", 0.3656, 0.6311, 0.9998], ["Be", 0.8683, 0.5529, 0.5825], ["N", 0.7113, 0.1412, 0.2708], ["Al", 0.0023, 0.9281, 0.0714], ["O", 0.0975, 0.9357, 0.4506], ["Al", 0.1712, 0.9233, 0.316], ["Al", 0.4475, 0.1107, 0.9059], ["N", 0.7904, 0.4389, 0.5538], ["Be", 0.4086, 0.2878, 0.1258], ["Be", 0.6177, 0.756, 0.3086], ["Be", 0.0142, 0.2158, 0.7465], ["O", 0.665, 0.9095, 0.6623], ["Al", 0.351, 0.1682, 0.5729], ["O", 0.0486, 0.3626, 0.8137], ["O", 0.0948, 0.1509, 0.4748], ["Al", 0.7761, 0.1061, 0.1209], ["Al", 0.5945, 0.6625, 0.0723], ["O", 0.2378, 0.0561, 0.2875], ["Al", 0.5866, 0.2407, 0.5217], ["Be", 0.7179, 0.4268, 0.8203], ["Al", 0.8075, 0.1671, 0.3989], ["O", 0.5662, 0.0883, 0.7924], ["O", 0.5628, 0.7293, 0.7774], ["O", 0.9628, 0.561, 0.674], ["O", 0.781, 0.6545, 0.5556], ["O", 0.303, 0.3597, 0.0775], ["Al", 0.7906, 0.7583, 0.4415], ["O", 0.3609, 0.1585, 0.0369], ["Be", 0.2176, 0.7322, 0.882], ["O", 0.8341, 0.7384, 0.7786], ["Al", 0.6792, 0.5477, 0.5999], ["O", 0.2757, 0.8465, 0.8487], ["O", 0.9238, 0.2968, 0.0079], ["O", 0.2953, 0.249, 0.4534], ["O", 0.2431, 0.4358, 0.3032], ["Be", 0.4738, 0.4704, 0.6093], ["N", 0.0827, 0.0016, 0.9491], ["Al", 0.7365, 0.9808, 0.3008], ["O", 0.4693, 0.4707, 0.312], ["O", 0.3714, 0.4508, 0.5081], ["O", 0.2919, 0.9468, 0.0772], ["Al", 0.049, 0.3718, 0.9668], ["O", 0.7266, 0.6747, 0.994], ["O", 0.1362, 0.2432, 0.99], ["Al", 0.2257, 0.81, 0.1272], ["Be", 0.059, 0.846, 0.7378], ["O", 0.6812, 0.8636, 0.3746], ["O", 0.4516, 0.9079, 0.6743], ["Al", 0.6598, 0.0397, 0.903], ["Be", 0.8024, 0.387, 0.4249], ["O", 0.8696, 0.0228, 0.3722], ["O", 0.7297, 0.4236, 0.3163], ["O", 0.1208, 0.2543, 0.2437]]}, "structure_after_r2scan": {"lattice_angstrom": [[11.711, 0.126, -0.077], [0.126, 11.65, -0.068], [-0.077, -0.068, 11.331]], "sites_fractional": [["O", 0.5701, 0.7898, 0.156], ["Be", 0.9469, 0.6705, 0.7436], ["O", 0.3329, 0.2781, 0.681], ["Al", 0.0213, 0.7027, 0.948], ["O", 0.5467, 0.3412, 0.6314], ["O", 0.5438, 0.5615, 0.5435], ["O", 0.9397, 0.1529, 0.8518], ["O", 0.9238, 0.0672, 0.0973], ["O", 0.8789, 0.5434, 0.1599], ["O", 0.7184, 0.4221, 0.9625], ["Be", 0.3089, 0.5372, 0.7858], ["O", 0.4942, 0.1197, 0.5606], ["Be", 0.2045, 0.5639, 0.3204], ["Al", 0.4565, 0.3361, 0.7582], ["Al", 0.3788, 0.352, 0.3625], ["Be", 0.5568, 0.8249, 0.6996], ["N", 0.7295, 0.1899, 0.5353], ["Al", 0.3722, 0.7217, 0.2763], ["N", 0.0796, 0.8616, 0.2005], ["Al", 0.9482, 0.9081, 0.4388], ["O", 0.0853, 0.4562, 0.0964], ["Al", 0.7615, 0.5524, 0.2536], ["Al", 0.5351, 0.5929, 0.817], ["O", 0.5012, 0.7018, 0.3514], ["Al", 0.8128, 0.8788, 0.7003], ["Be", 0.2609, 0.2503, 0.009], ["Al", 0.1871, 0.3709, 0.1777], ["O", 0.9449, 0.5707, 0.938], ["Al", 0.8294, 0.2442, 0.9045], ["O", 0.9264, 0.7782, 0.3583], ["Al", 0.7982, 0.2961, 0.6284], ["Al", 0.5527, 0.0126, 0.6528], ["O", 0.8979, 0.2881, 0.4014], ["O", 0.16, 0.8987, 0.6709], ["O", 0.9435, 0.2605, 0.6375], ["O", 0.7194, 0.9582, 0.1427], ["Al", 0.0701, 0.4566, 0.6922], ["O", 0.9518, 0.9334, 0.7454], ["Be", 0.0258, 0.7474, 0.2716], ["Be", 0.0152, 0.5394, 0.1761], ["O", 0.4987, 0.6106, 0.9728], ["O", 0.767, 0.3121, 0.7803], ["Al", 0.5882, 0.4212, 0.2365], ["O", 0.3376, 0.6939, 0.1237], ["O", 0.0876, 0.1106, 0.7133], ["O", 0.3033, 0.6317, 0.3764], ["O", 0.2865, 0.8416, 0.2824], ["O", 0.6409, 0.5438, 0.1566], ["O", 0.75, 0.9231, 0.8711], ["O", 0.4922, 0.0397, 0.2145], ["Al", 0.0187, 0.1472, 0.9987], ["Al", 0.4434, 0.5744, 0.4239], ["O", 0.0829, 0.618, 0.2649], ["O", 0.7261, 0.6735, 0.3274], ["Al", 0.8156, 0.5409, 0.0122], ["Al", 0.2374, 0.9719, 0.9346], ["Al", 0.1899, 0.1862, 0.3548], ["O", 0.2145, 0.4937, 0.701], ["Al", 0.1325, 0.0317, 0.5856], ["Al", 0.6164, 0.296, 0.997], ["Al", 0.0137, 0.2741, 0.5046], ["O", 0.4989, 0.2682, 0.8918], ["O", 0.8586, 0.86, 0.5492], ["O", 0.1079, 0.3831, 0.5532], ["Be", 0.0153, 0.0371, 0.8085], ["O", 0.289, 0.6176, 0.8924], ["O", 0.283, 0.04, 0.5892], ["O", 0.1511, 0.748, 0.0048], ["Al", 0.5679, 0.938, 0.1224], ["Al", 0.3066, 0.933, 0.7157], ["O", 0.3726, 0.2286, 0.2443], ["N", 0.4345, 0.4905, 0.7532], ["O", 0.0575, 0.7284, 0.7977], ["Al", 0.7967, 0.7885, 0.9181], ["Al", 0.5514, 0.1844, 0.256], ["O", 0.9239, 0.8088, 0.0046], ["Al", 0.3432, 0.0713, 0.1747], ["Al", 0.2594, 0.3886, 0.5886], ["N", 0.7171, 0.1673, 0.9822], ["N", 0.5492, 0.3021, 0.1387], ["O", 0.5383, 0.0022, 0.9857], ["O", 0.6687, 0.5267, 0.7585], ["O", 0.527, 0.272, 0.3869], ["O", 0.3265, 0.0496, 0.8336], ["Be", 0.3692, 0.632, 0.0022], ["Be", 0.8675, 0.5503, 0.5774], ["N", 0.709, 0.1389, 0.2702], ["Al", 0.0039, 0.9289, 0.0693], ["O", 0.0926, 0.9378, 0.4533], ["Al", 0.1689, 0.9288, 0.3188], ["Al", 0.4472, 0.1086, 0.9042], ["N", 0.7909, 0.4382, 0.5557], ["Be", 0.4065, 0.2858, 0.1225], ["Be", 0.6148, 0.7573, 0.3089], ["Be", 0.0143, 0.2193, 0.7474], ["O", 0.6617, 0.9054, 0.6574], ["Al", 0.3506, 0.1657, 0.5739], ["O", 0.0445, 0.3651, 0.8102], ["O", 0.0973, 0.1528, 0.4733], ["Al", 0.7767, 0.1034, 0.1216], ["Al", 0.5992, 0.6642, 0.0717], ["O", 0.2398, 0.0574, 0.2913], ["Al", 0.5848, 0.2358, 0.5253], ["Be", 0.7176, 0.4265, 0.8234], ["Al", 0.8056, 0.1654, 0.3992], ["O", 0.5638, 0.0847, 0.7892], ["O", 0.5629, 0.7264, 0.7737], ["O", 0.9685, 0.5656, 0.6617], ["O", 0.78, 0.6524, 0.5534], ["O", 0.3014, 0.3586, 0.0735], ["Al", 0.7901, 0.7597, 0.4419], ["O", 0.359, 0.1573, 0.0346], ["Be", 0.2251, 0.7345, 0.8868], ["O", 0.8365, 0.74, 0.7749], ["Al", 0.6807, 0.5487, 0.601], ["O", 0.2782, 0.8464, 0.8499], ["O", 0.9236, 0.2993, 0.0115], ["O", 0.2936, 0.2536, 0.4568], ["O", 0.2437, 0.4366, 0.3041], ["Be", 0.4754, 0.4658, 0.6098], ["N", 0.0847, 0.0047, 0.9505], ["Al", 0.7353, 0.9795, 0.3018], ["O", 0.4678, 0.4696, 0.3097], ["O", 0.3725, 0.4488, 0.5086], ["O", 0.293, 0.9474, 0.0805], ["Al", 0.043, 0.3769, 0.9668], ["O", 0.7314, 0.6737, 0.9946], ["O", 0.1335, 0.2467, 0.9883], ["Al", 0.225, 0.8128, 0.129], ["Be", 0.0602, 0.852, 0.7383], ["O", 0.6789, 0.8654, 0.3753], ["O", 0.45, 0.9035, 0.67], ["Al", 0.6605, 0.0383, 0.9004], ["Be", 0.7983, 0.3832, 0.4247], ["O", 0.8669, 0.021, 0.3746], ["O", 0.7242, 0.422, 0.3173], ["O", 0.1219, 0.2564, 0.2421]]}, "run_times": ["r²SCAN and HSE06 on the channel's crystal in our DFT code (4 atoms): 11 s on 16 vCPUs (Intel Xeon).", "melt, quench and vibrations of the glass with PET-MAD, 6 runs (137 atoms): 1,790 to 4,891 s each on 4 vCPUs (AMD EPYC, Intel Xeon).", "r²SCAN relaxation of the glass in our DFT code, 6 runs (137 atoms): 186 to 353 s each on 16 vCPUs (Intel Xeon).", "levels of the glass in our DFT code, once with HSE06 and twice with dielectric-dependent PBE0, 6 runs (137 atoms): 240 to 416 s each on 16 vCPUs (Intel Xeon).", "melt and quench of the insulator on the channel with PET-MAD, 10 runs (314 atoms): 966 to 2,227 s each on 16 vCPUs (AMD EPYC, Intel Xeon).", "r²SCAN relaxation of the stack in our DFT code, 10 runs (404 atoms): 318 to 654 s each on 16 vCPUs (Intel Xeon)."]}